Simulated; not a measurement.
{"formula": "La4O3N2", "space_group": "C2/m", "property": "effective masses", "method": {"name": "r²SCAN without spin–orbit coupling or phonons, as the bare bands' conductivity masses, averaged over each edge's carriers at 300 K", "program": "The DFT code and BoltzTraP2 26.3.1", "known_error": "In our tests against HSE06 with spin–orbit coupling, r²SCAN's mean masses were 8% off for the electrons of 12 semiconductors and 13% off for the holes of nine, which were mostly too light."}, "notes": ["A carrier's mass is the harmonic mean over directions.", "The distance to the next band is the least at one k-point, among the states within 0.1 eV of the edge.", "Coordinates of k are in the reciprocal axes of the conventional cell.", "The remaining notes are on the crystal's structure and ground state.", "The gap in r²SCAN is typically 20 to 30% too narrow, by our tests."], "values": {"electron_mass_mₑ": 1.1, "electron_masses_by_direction_mₑ": {"at 16° from a": 0.66, "along b": 0.95, "at 16° from the normal to the ab plane": 3.8}, "electron_density_of_states_mass_mₑ": 1.3, "effective_density_of_conduction_states_at_300_K_per_cm3": 3.7e+19, "conduction_bottom_at": "zone-boundary point k = (1, 0, 0)", "distance_to_the_next_conduction_band_eV": 0.71, "hole_mass_mₑ": 2.3, "hole_masses_by_direction_mₑ": {"at 12° from [101]": 1.4, "along b": 2.4, "at 6° from [10−1]": 6.0}, "hole_density_of_states_mass_mₑ": 4.0, "effective_density_of_valence_states_at_300_K_per_cm3": 2e+20, "valence_top_at": "zone-boundary point k = (1, 0, −0.5)", "distance_to_the_next_valence_band_eV": 0.06}, "structure": {"cell": {"a": 12.205, "b": 3.696, "c": 9.392, "beta": 124.7}, "sites": [["La", "4i", 0.2506, 0, 0.336], ["La", "4i", 0.4189, 0, 0.1158], ["O", "2a", 0, 0, 0], ["O", "4i", 0.1888, 0, 0.83], ["N", "4i", 0.3603, 0, 0.6423]], "relaxed_in": "r²SCAN", "starting_structure": "a calculated one from the Alexandria database"}, "ground_state": {"method": "r²SCAN", "program": "dft", "energy_above_hull_meV_per_atom": 97, "magnetic_order": "none"}, "run_times": {"this_property": ["r²SCAN single point with band energies (9 atoms, 60 k-points, bands at 88 k-points): 18 s on 4 vCPUs (AMD EPYC).", "r²SCAN single point with band energies, 4 runs (9 atoms, 60 k-points): from 6 s (bands at 262 k-points) to 15 s (bands at 320 k-points) on 16 vCPUs (AMD EPYC), summing to 41 s.", "BoltzTraP2, band interpolation and Boltzmann transport (9 atoms, 5 bands, 596 irreducible k-points): 11 s on 4 vCPUs (AMD EPYC).", "Together these used 13 vCPU-minutes."]}}